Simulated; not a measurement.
{"formula": "Ba2MoO5", "space_group": "Pna2_1", "property": "relaxed structure and formation energy", "method": {"name": "r²SCAN", "program": "dft", "known_error": "On oxides and halides in our tests, it missed measured formation enthalpies by 0.07 eV per atom and volumes by 1% on average. Its competing phases and elements may have used any of our builds. Put on one zero, their energies agreed within 0.13 meV per atom in nine of ten, but about one magnetic run in fifty ended in another state."}, "notes": ["A learned potential took the relaxation's first steps, and DFT finished it. No distortion of lower symmetry was looked for, except any that an order of spins or orbitals brings, so the crystal may be unstable against one.", "The hull is built from a list of measured and predicted phases of these elements, in the same method. Most of those were relaxed by a learned potential and then loosely by DFT, which in a few left the potential's cell as it was.", "In our tests the cohesive energies of 22 transition metals missed by 0.4 eV per atom on average, and a compound carries its elements' errors in proportion.", "A label such as Ba1 counts that element's sites, in the structure's order.", "The formation energy is relative to bcc Ba, bcc Mo and O₂ molecules.", "Our list of phases has no other structure of this formula, so none was compared.", "In a wide-gap oxide of Ti, V, Nb, Ta, Mo or W, the gap in r²SCAN is typically 0 to 15% below the measured edge of absorption, by our tests."], "structure": {"cell": {"a": 7.474, "b": 11.373, "c": 5.825}, "sites": [["Ba", "4a", 0.0228, 0.2123, 0.0045], ["Ba", "4a", 0.1898, 0.4158, 0.5], ["Mo", "4a", 0.1894, 0.0692, 0.5054], ["O", "4a", 0.0138, 0.0029, 0.7158], ["O", "4a", 0.0354, 0.1958, 0.4754], ["O", "4a", 0.1638, 0.6192, 0.2282], ["O", "4a", 0.182, 0.6138, 0.7467], ["O", "4a", 0.2249, 0.4101, 0.9716]], "relaxed_in": "r²SCAN", "before_relaxation": {"source": "a guess, made by putting other elements into another crystal's structure, and relaxing or resizing it with learned potentials", "space_group": "Pna2_1", "cell": {"a": 7.455, "b": 11.413, "c": 5.8}, "sites": [["Ba", "4a", 0.0233, 0.2118, 0], ["Ba", "4a", 0.1867, 0.4161, 0.4968], ["Mo", "4a", 0.1871, 0.0683, 0.5025], ["O", "4a", 0.0123, 0.0021, 0.7183], ["O", "4a", 0.0344, 0.1959, 0.4768], ["O", "4a", 0.1654, 0.6183, 0.2274], ["O", "4a", 0.182, 0.6138, 0.7452], ["O", "4a", 0.2245, 0.4098, 0.9712]]}}, "values": {"formation_energy_eV_per_atom": -2.823, "energy_above_hull_meV_per_atom": 0, "cohesive_energy_eV_per_atom": 5.81, "band_gap_eV": 3.15, "gap_is_direct": false, "least_direct_gap_eV": 3.17, "density_g_per_cm3": 6.04, "volume_Å3_per_atom": 15.47, "magnetic_order": "none", "dimensions_of_bonding": 3, "is_polar": true, "nearest_neighbours_Å": {"Mo–O": 1.79, "Ba–O": 2.63}, "neighbours": {"Ba1": "10 O at 2.63 to 3.09 Å", "Ba2": "10 O at 2.67 to 3.16 Å [2 more O at 3.68 to 3.79 Å]", "Mo": "6 O (5 at 1.79 to 1.95 and 1 at 2.41 Å) [MoO₆ octahedron, uneven bonds, angles 79 to 102°]", "O1": "2 Mo at 1.95 and 2.41 Å (175° apart) and 4 Ba at 2.75 to 2.94 Å", "O2, O3, O4 and O5": "1 Mo at 1.79 to 1.93 Å and 4 Ba at 2.63 to 3.16 Å"}, "shortest_distances_of_other_pairs_Å": {"Ba–Mo": 3.49, "Ba–Ba": 3.83}, "lowest_mixture_of_other_formulas": [{"formula": "Ba3Mo2O9", "space_group": "R-3c", "share_of_atoms": 0.583, "formation_energy_eV_per_atom": -2.788, "structure_is_by_analogy": true}, {"formula": "Ba3MoO6", "space_group": "P2_1/c", "share_of_atoms": 0.417, "formation_energy_eV_per_atom": -2.787, "structure_is_from": "Alexandria"}], "energy_above_that_mixture_meV_per_atom": -35}, "notes_on_the_results": {"notes": ["Through its 10 O, Ba1 shares faces with 7 Ba and 3 Mo, an edge with 1 Ba, and corners with 6 Ba and 3 Mo. Through its 10 O, Ba2 shares faces with 5 Ba and 3 Mo, edges with 3 Ba and 1 Mo, and corners with 8 Ba and 1 Mo. Through its 6 O, Mo shares faces with 6 Ba, an edge with 1 Ba, and corners with 4 Ba and 2 Mo (Mo–O–Mo 175°).", "The relaxed crystal is itself among the listed phases, one built by analogy with a form of Ba₂IrO₅.", "No moments survive from a start with parallel spins.", "The band gap is indirect, from a point near k = (0, 0, 0.42) to a point near k = (0.5, 0.5, 0.06). The least direct gap lies at the zone-boundary point k = (0, 0.5, 0.5). Here k is in the reciprocal axes of the conventional cell."]}, "run_times": {"relaxation_and_ground_state": ["The learned potential PET-MAD, first guess at the structure, which DFT may not use (32 atoms): 13 s on 4 vCPUs (AMD EPYC).", "r²SCAN single point (32 atoms, 16 k-points, spin-polarised): 36 s on 4 vCPUs (AMD EPYC).", "r²SCAN single point (32 atoms, 80 k-points): 15 s on 16 vCPUs (AMD EPYC).", "r²SCAN relaxation (32 atoms, 16 k-points, 7 steps): 21 s on 16 vCPUs (AMD EPYC).", "r²SCAN single point with band energies, 3 runs (32 atoms, 16 k-points): from 26 s (bands at 32 k-points) to 34 s (bands at 59 k-points) on 16 vCPUs (AMD EPYC), summing to 89 s.", "Together these used 37 vCPU-minutes."]}}